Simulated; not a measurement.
{"material": "amorphous Si₂₆Ge₅Se₅₆S₁₃", "nominal_atomic_percent": {"Ge": 5.0, "S": 13.0, "Se": 56.0, "Si": 26.0}, "how_its_cells_were_made": "A learned potential (a NEP) cooled 6 melts of about 100 atoms (starting temperature 1200 K) at 0.7 K/ps, under 0.3 GPa, and another, PET-MAD, annealed them. VASP, in r²SCAN+rVV10 without spin, then relaxed each glass's atoms and volume at 0 K. The melts were cooled under a load, which was chosen to bring six trial glasses near their measured densities. So fast a quench leaves more disorder than a real glass has, and the composition may really crystallise or unmix.", "cell": "Number 4 of 6. One cell's values scatter about the glass's.", "atoms_in_the_cell": {"Ge": 5, "S": 13, "Se": 56, "Si": 26}, "structure": {"method": "A learned potential's quench, last relaxed in r²SCAN+rVV10 by our DFT code.", "cubic_cell_side_angstrom": 14.463, "positions_angstrom": {"Ge": [[8.32, 13.32, 5.13], [7.55, 2.33, 9.69], [14.06, 8.47, 14.01], [3.79, 5.62, 10.81], [3.78, 13.1, 5.85]], "S": [[1.59, 11.98, 9.19], [8.38, 1.87, 2.85], [12.9, 2.72, 6.85], [4.66, 11.52, 7.22], [14.0, 13.9, 7.02], [7.4, 0.8, 14.04], [0.83, 1.07, 9.83], [9.1, 9.34, 11.22], [13.43, 13.3, 3.61], [11.79, 0.68, 9.92], [13.19, 5.48, 5.18], [2.78, 6.96, 9.3], [4.22, 7.77, 5.86]], "Se": [[13.27, 2.86, 12.12], [6.49, 8.53, 8.54], [7.16, 3.6, 7.69], [4.63, 11.42, 14.27], [6.13, 5.81, 10.98], [13.66, 6.74, 12.25], [10.83, 11.09, 2.81], [0.97, 11.54, 0.88], [9.41, 8.17, 2.24], [2.67, 8.37, 1.14], [10.52, 14.04, 5.41], [10.08, 6.79, 13.39], [8.16, 11.68, 8.8], [11.8, 11.4, 9.64], [1.24, 1.38, 4.55], [5.23, 4.97, 7.76], [9.69, 4.83, 1.58], [7.02, 0.23, 6.57], [8.9, 3.15, 11.49], [0.44, 4.23, 0.7], [3.44, 14.26, 1.8], [5.83, 9.38, 2.93], [3.24, 0.14, 7.85], [8.27, 11.07, 0.17], [5.14, 14.42, 4.64], [6.29, 4.0, 14.31], [13.48, 13.36, 12.26], [7.42, 6.76, 5.25], [4.81, 6.0, 2.64], [2.34, 3.44, 1.84], [12.12, 2.48, 3.22], [2.47, 13.96, 12.64], [2.21, 10.1, 12.13], [8.76, 0.73, 8.46], [2.79, 3.62, 10.07], [13.97, 5.43, 8.91], [6.33, 7.82, 14.11], [9.79, 4.02, 5.35], [12.23, 10.77, 6.01], [10.15, 8.43, 7.66], [1.88, 4.41, 6.57], [11.75, 9.82, 13.89], [0.15, 0.62, 0.82], [7.47, 12.85, 2.96], [5.02, 12.2, 10.61], [5.69, 1.74, 11.1], [10.55, 14.14, 0.97], [8.29, 10.44, 5.46], [12.49, 8.08, 10.69], [9.61, 12.94, 11.93], [10.7, 7.67, 4.15], [10.32, 3.09, 0.08], [13.04, 7.21, 1.5], [3.25, 5.98, 13.07], [0.9, 3.7, 12.88], [1.91, 12.05, 4.92]], "Si": [[10.84, 8.54, 12.16], [5.92, 7.0, 6.93], [8.25, 9.69, 7.69], [1.75, 5.15, 8.72], [4.92, 7.93, 1.43], [13.56, 0.84, 11.09], [14.08, 4.5, 6.85], [11.73, 12.35, 4.46], [10.41, 9.45, 5.59], [7.09, 2.51, 12.75], [1.77, 1.27, 2.29], [9.96, 3.26, 3.22], [3.52, 11.96, 12.34], [1.82, 13.59, 0.35], [5.55, 5.86, 13.19], [0.44, 13.77, 5.06], [9.26, 12.32, 1.62], [9.68, 11.24, 10.43], [5.53, 7.5, 4.19], [1.09, 13.93, 8.47], [2.63, 10.28, 14.38], [11.62, 13.27, 10.94], [9.02, 1.36, 0.87], [12.04, 3.67, 5.16], [3.66, 12.45, 8.84], [11.1, 7.91, 0.67]]}}, "density": {"method": "The volume that VASP's r²SCAN+rVV10 gave after the learned potential's quench.", "known_error": "It was about 4% under the measured density in 32 chalcogenide glasses and films.", "g_per_cm3": 3.26}, "thermal_conductivity": {"method": "Calculated by the harmonic theory of Allen and Feldman, in r²SCAN+rVV10 without spin, by our plane-wave PAW DFT code. That relaxed the cell's atoms again at its volume, to 0.003 eV/Å, and found its force constants by perturbation theory, at 300 eV and Γ. They were interpolated to 4×4×4 wavevectors, with the long-ranged forces of the Born charges. A mode's diffusivity sums its couplings to the others by the heat flux, and we gave that sum's delta function a Gaussian's standard deviation of 0.53 meV, which is four spacings of the lower half of the modes. The modes have Bose–Einstein statistics, and the structure is frozen at every temperature. Anharmonicity, the long free paths of sound waves, any electrons' heat and a film's interfaces are left out.", "known_error": "It usually reads low, and it failed its check on changes. For about 35 chalcogenide glasses and films at room temperature, it gave a median of about 0.75 of the measured value, and 0.6 to 1.15 for eight in ten. Most bulk selenides read about 0.7, as did Ge₂Sb₂Te₅, the best-measured film, while one laboratory's films and two Te-rich glasses mostly read high. It followed the changes among bulk Ge–Ga–Se glasses, but among like tellurides it did worse than assuming none. Other temperatures are unchecked, and many such glasses soften or crystallise below 600 K.", "at_300_k_w_per_m_k": 0.153, "along_x_y_and_z_at_300_k_w_per_m_k": [0.137, 0.107, 0.216], "by_temperature_w_per_m_k": {"100 K": 0.128, "150 K": 0.14, "200 K": 0.146, "250 K": 0.15, "300 K": 0.153, "400 K": 0.156, "500 K": 0.158, "600 K": 0.159}}, "dielectric_response": {"method": "Perturbation theory in r²SCAN+rVV10 by our DFT code, on one shifted k-point, with the ions' part from the harmonic modes at Γ. One soft mode can dominate that part in a cell.", "known_error": "These weren't checked against measurements, and defect levels in a quenched cell's gap can inflate them. In 99 chalcogenide cells the electronic constant was a median 6% above that of a method in VASP, and the static one 9%.", "electronic_dielectric_constant": 5.06, "static_dielectric_constant": 7.03, "mean_born_charges_e": {"Ge": 2.18, "S": -1.42, "Se": -0.95, "Si": 2.34}}, "run_times": ["r²SCAN+rVV10 relaxation, perturbation theory with a field and Allen–Feldman sums in our DFT code (100 atoms): 710 s on 16 vCPUs (AMD EPYC)."]}